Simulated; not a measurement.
{"formula": "CaBrCl", "space_group": "P2_1/m", "property": "orbital make-up of the electronic states", "method": {"name": "r²SCAN+rVV10, with Löwdin's projections of the states", "program": "our DFT code", "known_error": "In our tests on 61 crystals, our DFT code and VASP agreed within 0.05 eV on a centre and 1 point on a share nine times in ten, but another choice of orbitals often changes a share by 10 to 60% of itself, and typically moves a centre by 0.1 eV, or by 0.3 for an early metal's d and 0.7 for a metal's p."}, "notes": ["Our DFT code projects the states on free atoms' orbitals, made orthogonal by Löwdin's method, and our own script averages over energy, so counts and shares are approximate.", "A shell's centre is the mean energy of the middle 80% of its filled states, over all its element's atoms, and its marks are the means around their 10% and 90% points. Its count includes its share of the bonds, so a formally empty shell has one too.", "Energies are from the valence-band top, and states are counted down to −17 eV. A shell may have gaps between its marks, so its centre is a mean and needn't be a level. Weight in a distant band can pull a mark far out, and the centre too.", "The shares of the highest filled and the lowest empty state are means over any states that are degenerate with them. Those within 0.3 eV can differ, since a flatter band nearby can outweigh that state.", "The rest of the states lies in shells that aren't named, such as most elements' outer s, or in no orbital, as between the atoms. Most metals' empty p shells aren't projected on, so their neighbours' counts and shares take in part of that weight.", "The empty d shell of Ca is projected on for the shares, and not for the counts.", "The d shell of Ca is wide enough to take in part of the neighbours' states, so its weight in the filled states can be too high.", "These states are calculated without spin–orbit coupling, which would split Br 4p.", "The remaining notes are on the crystal's structure and ground state.", "The gap of a halide in r²SCAN+rVV10 is typically 25 to 35% too narrow, by our tests."], "values": {"filled_shells": {"Br 4p": {"electrons_per_atom": 5.7, "centre_eV": -1.16, "lower_mark_eV": -2.2, "upper_mark_eV": -0.5}, "Cl 3p": {"electrons_per_atom": 5.8, "centre_eV": -1.9, "lower_mark_eV": -2.6, "upper_mark_eV": -1.1}}, "shares_within_0.3_eV_of_the_valence_band_top_percent": {"Br 4p": 89, "Cl 3p": 7, "Ca 3d": 3, "the rest": 1}, "shares_within_0.3_eV_of_the_conduction_band_bottom_percent": {"Ca 3d": 84, "Cl 3p": 3, "Br 4p": 2, "the rest": 11}, "shares_of_the_highest_filled_state_percent": {"Br 4p": 88, "Cl 3p": 9, "Ca 3d": 2, "the rest": 1}, "shares_of_the_lowest_empty_state_percent": {"Ca 3d": 85, "Cl 3p": 2, "Br 4p": 2, "the rest": 11}}, "structure": {"cell": {"a": 6.543, "b": 4.161, "c": 7.212, "beta": 112.73}, "sites": [["Ca", "2e", 0.0023, 0.25, 0.2569], ["Br", "2e", 0.258, 0.25, 0.0084], ["Cl", "2e", 0.7708, 0.25, 0.5041]], "relaxed_in": "r²SCAN+rVV10", "starting_structure": "a calculated one from the Alexandria database"}, "ground_state": {"method": "r²SCAN+rVV10", "program": "our DFT code", "energy_above_hull_meV_per_atom": 18, "magnetic_order": "none"}, "run_times": {"this_property": ["Our DFT code, r²SCAN+rVV10 single point with density of states, 2 runs (6 atoms, 96 k-points, 1,053-point k-mesh for the density of states): 18 to 20 s each on 16 vCPUs (Intel Xeon).", "Of these, the runs added for the analysis of the shells (methods run: r²SCAN+rVV10) used 4.8 vCPU-minutes.", "Of these, the runs added for the analysis of the band edges (methods run: r²SCAN+rVV10) used 5.3 vCPU-minutes.", "A calculation may also rest on runs that weren't added for it."]}}